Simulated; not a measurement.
{"formula": "Ba2NiP", "space_group": "R3m", "property": "electric field gradients and quadrupole couplings", "method": {"name": "r²SCAN+rVV10", "program": "our DFT code", "known_error": "In our tests on 74 crystals, 83 quadrupole couplings of various elements lay typically 10% from the measured ones, and within 25% four times in five, though small ones can be far off."}, "notes": ["The gradients are for atoms at rest. Vzz is the tensor's principal value of largest size. A coupling is the size of eQVzz/h, for the isotope's tabulated quadrupole moment Q (Stone, IAEA, INDC(NDS)-0833, 2021). A site's number counts its element's sites in the structure's order.", "The gradient at Ni is less sure than the known error says. In our repeats of gradients over 0.3 × 10²¹ V/m² that passed our other checks, our DFT code's and VASP's sizes differed by over a quarter at 17 of 48 sites of Ni and 12 of 44 of Ir, against 4% of all others."], "caution": "Some of these results are doubtful; see the notes after them.", "values": {"sites": {"Ba1": {"Vzz_1e21_V_per_m2": -12.4, "asymmetry": 0.0, "Vzz_axis": "along c", "isotope": "137Ba", "quadrupole_coupling_size_MHz": 70.7, "highest_NQR_line_MHz": 35.4}, "Ba2": {"Vzz_1e21_V_per_m2": -11.8, "asymmetry": 0.0, "Vzz_axis": "along c", "isotope": "137Ba", "quadrupole_coupling_size_MHz": 67.3, "highest_NQR_line_MHz": 33.7}, "Ni": {"Vzz_1e21_V_per_m2": 7.98, "asymmetry": 0.0, "isotope": "61Ni", "quadrupole_coupling_size_MHz": 31.3, "highest_NQR_line_MHz": 15.6}, "P": {"Vzz_1e21_V_per_m2": -2.45, "asymmetry": 0.0}}}, "structure": {"cell": {"a": 4.13, "c": 25.988}, "sites": [["Ba", "3a", 0, 0, 0], ["Ba", "3a", 0, 0, 0.1623], ["Ni", "3a", 0, 0, 0.4144], ["P", "3a", 0, 0, 0.7479]], "relaxed_in": "r²SCAN+rVV10", "starting_structure": "a calculated one from the Alexandria database"}, "ground_state": {"method": "r²SCAN+rVV10", "program": "our DFT code", "energy_above_hull_meV_per_atom": 86, "magnetic_order": "none"}, "notes_on_the_results": {"notes": ["At Ni and P, a coarser mesh of k-points may change the gradient by up to a quarter, or by 0.04 × 10²¹ V/m² where it is small."]}, "run_times": {"this_property": ["Our DFT code, r²SCAN+rVV10 single point with electric field gradients, 2 runs (4 atoms): 15 s (3,200 k-points) and 35 s (10,584 k-points) on 16 vCPUs (AMD EPYC)."]}}